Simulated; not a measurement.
{"fragment": "Al(CH3)3", "formula": "AlC3H9", "covered_by": "Al*, 24 in the cell, or 17.5 a nm²", "face": "γ-TiAl(110)", "about": "Part of a network of reactions for the thermal atomic layer deposition of TiAl on itself. The slab was cut from the crystal at rev-vdW-DF2's lattice (a = 2.808, c = 4.064 Å), and is 8.4 Å thick, with its lowest 57% of atoms held and Al outermost. Its indices are those of the usual four-atom cell, whose a is √2 times that one. In rev-vdW-DF2 it had the lowest surface energy, by only 1 to 3%, of 8 endings of 5 low-index faces that aren't polar, each in its smallest cell, at chemical potentials midway between those of the film's equilibria with its two neighbouring solids. In rev-vdW-DF2's tests of this slab with Cl, CO and an adatom, a finer k-mesh than the energies' moved an energy of adsorption by up to 0.02 eV (1.3%), a wider cell (where the site was the same) by 0.02 eV (1.4%), and more held layers by 0.09 eV (6.0%), where the percentages are of those energies' mean size. The film is taken to be this form of the crystal, though it may grow in another, or be amorphous. The clean slab has no moment in rev-vdW-DF2, but r²SCAN+rVV10 has a magnetic state that is 5 meV an atom lower, which isn't used.", "method": "Plane-wave PAW DFT in our DFT code. rev-vdW-DF2 made the structures and vibrations, from starts that learned potentials proposed, and r²SCAN+rVV10, optB88-vdW and RPBE are single points on those structures. optB88-vdW is close kin to rev-vdW-DF2, so their agreement shows little. RPBE has no dispersion, so it binds large fragments too weakly, to the slab and to each other. A star marks what is adsorbed. Energies are electronic, with no zero-point energy unless they say so. PET-MAD ran with D3 dispersion. The slab is Al48Ti36, with its lowest 48 atoms held, in a cell of 1.37 nm² by 30 Å, with a dipole correction. Its k-mesh is 2×2 shifted for structures and 3×3 for energies, which are extrapolated from a Gaussian smearing of 0.2 eV. Each energy had a search for lower electronic states. rev-vdW-DF2's also tested for a magnet, and the other methods have spin only where it found one. In a bond or a structure the slab's atoms are marked (s) and the layer's (l), and z is from the slab's highest atom under the layer alone. Atoms count as bonded within 1.22 times the sum of their covalent radii plus 0.1 Å, and hollows of different stacking aren't told apart. Wavenumbers are with the slab held still, so by the reduced mass the stretch of a bond to one of its atoms is too low, by up to about half where that atom is much the lighter. The layer is held still too, so the stretch of a heavy atom's bond to one of its light atoms can be several times too low. The layer serves as the surface. Its atoms stay near their places in the lowest arrangement found in which all touch the slab, and none of the slab's moves by over about 1.8 Å. Each energy is taken against that layer alone. Whatever the equation names is added to the whole layer. Whether such a layer would form, or last at a process's temperature, isn't tested here.", "the_layer_alone_in_rev-vdW-DF2": {"copies_by_their_bonds": {"Al to 4 Al and 1 Ti": 12, "Al to 1 Al": 12}, "contacts_of_bonding_length_between_copies": {"Al–Al": 72}}, "known_errors": ["Against 9 binding energies of H, O and small molecules on Ru, Rh and Ir, derived from measurements, the mean absolute error was 0.33 eV (29% of the mean size) in rev-vdW-DF2, 0.49 (43%) in r²SCAN+rVV10, 0.33 (29%) in optB88-vdW and 0.29 (25%) in RPBE. In rev-vdW-DF2, all of them were too strong. RPBE's error is mostly that of NH₃ and two alkanes, which it binds too weakly or not at all. In rev-vdW-DF2, 7 differences between them of over 0.2 eV (0.61 on average) were 25% off, and 100% had the right sign. So rev-vdW-DF2 missed our pass mark (0.2 eV and 25%, with differences under 50% off and 85% right in sign). Trends between faces are barely tested. No measured case had a halogen, a precursor or a large ligand, or was on Mo or a compound.", "In all 26 whole reactions that were checked against tabulated enthalpies (of metal halides, carbonyls and RuO₄), all four methods put the way from the gaseous precursor to the film too far uphill, by a mean 1.6 to 1.9 eV a molecule (47% to 57% of the mean size). Their spread doesn't show this error, and how it's shared among the steps is unknown.", "That check is of clean faces. Among spectators only two values were checked, water's binding among O on Ru and CO's barrier to burning among O on Rh (with 0.44 of a layer, against the measured 0.5), and the mean absolute error was 0.18 eV (20% of the mean size) in rev-vdW-DF2, 0.33 (37%) in r²SCAN+rVV10, 0.18 (21%) in optB88-vdW and 0.27 (30%) in RPBE. These are too few for a pass.", "A lower arrangement may exist. A fragment that is no step's reactant has seldom had such a start.", "Of 161 random states and tops on covered faces, a search twice as long from another seed found one lower by over 0.1 eV for 29 (18%), by 1.12 eV at most, and only a higher one for 25. It found one for 1 of the 2 that had none.", "In 14 random cases with no spin in the narrower cells, VASP's r²SCAN+rVV10 gave the saddles' heights over their two ends within 0.008 eV of this program's on average (1.0% of their mean size), and 0.04 eV at worst."], "search": "The learned potential PET-MAD relaxed 112 starts, and then 64 changes to the lowest. The starts brought the free molecule down onto the layer, and as that could bond its centre to the surface, 48 more were docked. Another learned potential relaxed the lowest again, with more starts. DFT relaxed 5 of the proposed structures.", "reaction": "Al(CH3)3(g) → Al(CH3)3*", "its_energy_eV": {"covered": {"rev-vdW-DF2": -0.85, "r²SCAN+rVV10": -0.98, "optB88-vdW": -0.89, "RPBE": -0.08, "range": "0.90 eV, 129% of their mean size (0.13 eV without RPBE)", "signs": "agree"}, "clean": {"rev-vdW-DF2": -0.98, "r²SCAN+rVV10": -1.2, "optB88-vdW": -0.94, "RPBE": -0.14}}, "rise_from_the_clean_face_eV": {"rev-vdW-DF2": 0.13, "r²SCAN+rVV10": 0.22, "optB88-vdW": 0.05, "RPBE": 0.07, "range": "0.17 eV, 145% of their mean size (0.17 eV without RPBE)", "signs": "agree"}, "in_rev-vdW-DF2": {"bonded": "Al to 2 Al; C to 1 Al", "bonded_on_the_clean_face": "Al to 4 Al and 1 Ti; C to 1 Al (×2)", "bonds_to_the_slab_Å": {"Al1–Al(l)": [2.64, 2.84], "C10–Al(l)": [2.13]}, "own_bonds_Å": {"Al1–C2": 1.97, "Al1–C6": 1.97, "Al1–C10": 2.28}, "bader_charge_e": -0.25, "bader_charges_e": {"Al1": 2.06, "C2": -0.71, "C6": -0.71, "C10": -0.86}, "work_function_eV": {"the_layer_alone": 4.44, "with_it": 4.32}, "wavenumbers_cm-1": "35 53 76 99 107 116 120 144 146 219 234 253 378 543 576 593 613 635 673 678 694 1169 1174 1230 1358 1390 1393 1397 1398 1410 2868 2913 2913 2940 2983 2984 2995 2995 3000", "structure_Å": "Al1 0.00 0.00 5.22; C2 -1.74 -0.34 6.10; H3 -1.71 -0.01 7.15; H4 -2.57 0.19 5.60; H5 -1.99 -1.41 6.09; C6 1.74 -0.32 6.09; H7 1.72 0.01 7.14; H8 2.57 0.21 5.59; H9 2.00 -1.39 6.09; C10 -0.01 2.27 5.08; H11 0.89 2.91 5.06; H12 -0.90 2.91 5.06; H13 -0.01 1.86 6.11; Al(l) 0.00 1.78 3.01; Al(l) 0.00 -1.10 2.82"}, "doubts": ["Some of these results are doubtful; see the notes after them."], "notes_on_the_results": {"doubts": ["In rev-vdW-DF2 1 of 5 starts of Al(CH3)3* didn't stay as they were. The lowest of those became Al(CH3)* + 2 CH3*, 0.35 eV below the given state, which may be short-lived.", "In rev-vdW-DF2 2 of 5 starts of Al(CH3)3* on the clean face didn't stay as they were. The lowest of those became Al(CH3)* + 2 CH3*, 0.21 eV below the given state, which may be short-lived."]}, "run_times": ["a search for a fragment's layers with the learned potential PET-MAD (114 atoms): 3,559 s on 16 vCPUs (AMD EPYC).", "anneals by molecular dynamics, and relaxations with a learned potential, and not DFT (108 atoms): 106 s on one shared H100.", "relaxations with a learned potential, and not DFT, 2 runs (108 to 121 atoms): 1 to 26 s each on one shared H100.", "rev-vdW-DF2 relaxation of a slab in our DFT code, 7 runs (108 to 121 atoms): 40 to 907 s each on 16 vCPUs (AMD EPYC, Intel Xeon).", "rev-vdW-DF2 single point on a slab in our DFT code, with a search for lower electronic states, 4 runs (108 to 121 atoms): 25 to 1,298 s each on 16 vCPUs (AMD EPYC, Intel Xeon).", "a search for a fragment's poses with the learned potential PET-MAD (121 atoms): 1,579 s on 16 vCPUs (AMD EPYC).", "r²SCAN+rVV10 single point on a slab in our DFT code, with a search for lower electronic states, 2 runs (108 to 121 atoms): 521 to 554 s each on 16 vCPUs (Intel Xeon).", "optB88-vdW single point on a slab in our DFT code, with a search for lower electronic states, 2 runs (108 to 121 atoms): 95 to 106 s each on 16 vCPUs (Intel Xeon).", "RPBE single point on a slab in our DFT code, with a search for lower electronic states, 2 runs (108 to 121 atoms): 35 to 76 s each on 16 vCPUs (AMD EPYC, Intel Xeon).", "rev-vdW-DF2 force constants of an adsorbate by finite differences in our DFT code, 3 runs (121 atoms): 551 to 1,984 s each on 16 vCPUs (Intel Xeon)."]}